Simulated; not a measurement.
{"formula": "Hf3CuGa3", "space_group": "C2/m", "property": "Bader charges", "method": {"name": "r²SCAN, with Bader's analysis of the density", "program": "our DFT code", "known_error": "In our tests on over 100 crystals, our DFT code's and VASP's mean charges of an element differed by 0.01 e in the median, and by about 0.3 e at most, in perchlorates, where our DFT code's match a calculation with all the electrons."}, "notes": ["Sites are numbered by element in the order of the structure's list, and are given only where an element's atoms differ by 0.05 e or more.", "A Bader charge is not an oxidation state: in a salt it's usually smaller, and in an alloy it also counts how the atoms share the space.", "Our own script averages the atoms' charges, and gives any maximum of the density on a bond between two like atoms of a non-metal or metalloid to those atoms.", "Electrons between the atoms, as in an electride, count as an atom's unless the density has a maximum there.", "The values leave out spin–orbit coupling."], "values": {"mean_charges_e": {"Hf": 1.41, "Cu": -0.79, "Ga": -1.14}, "charges_of_unlike_sites_e": {"Hf1": 1.47, "Hf2": 1.37, "Hf3": 1.38, "Ga1": -0.68, "Ga2": -1.41, "Ga3": -1.34}, "mean_basin_volumes_Å3": {"Hf": 15.8, "Cu": 15.6, "Ga": 19.5}}, "structure": {"cell": {"a": 9.98, "b": 3.964, "c": 13.033, "beta": 109.34}, "sites": [["Hf", "4i", 0.0228, 0, 0.3756], ["Hf", "4i", 0.1064, 0, 0.9209], ["Hf", "4i", 0.2403, 0, 0.2243], ["Cu", "4i", 0.2629, 0, 0.6089], ["Ga", "4i", 0.3657, 0, 0.455], ["Ga", "4i", 0.3836, 0, 0.926], ["Ga", "4i", 0.4755, 0, 0.7693]], "relaxed_in": "r²SCAN", "starting_structure": "a calculated one from the Alexandria database"}, "ground_state": {"method": "r²SCAN", "program": "our DFT code", "energy_above_hull_meV_per_atom": 22, "magnetic_order": "none"}, "run_times": {"this_property": ["Our DFT code, r²SCAN single point with Bader charges (14 atoms, 441 k-points): 51 s on 16 vCPUs (Intel Xeon)."]}}